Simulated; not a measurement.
{"formula": "PbBi2CdO6", "space_group": "R3", "property": "orbital make-up of the electronic states", "method": {"name": "r²SCAN, with Löwdin's projections of the states", "program": "our DFT code", "known_error": "In our tests on 61 crystals, our DFT code and VASP agreed within 0.05 eV on a centre and 1 point on a share nine times in ten, but another choice of orbitals often changes a share by 10 to 60% of itself, and typically moves a centre by 0.1 eV, or by 0.3 for an early metal's d and 0.7 for a metal's p."}, "notes": ["Our DFT code projects the states on free atoms' orbitals, made orthogonal by Löwdin's method, and our own script averages over energy, so counts and shares are approximate.", "A shell's centre is the mean energy of the middle 80% of its filled states, over all its element's atoms, and its marks are the means around their 10% and 90% points. Its count includes its share of the bonds, so a formally empty shell has one too.", "What a shell has below the lowest energy that is counted, as in the 2s bands of N, O and F, is left out, so its count can be short.", "In our tests against measurement (in arXiv:1505.05245 and arXiv:2007.11150), r²SCAN put the d states of Zn and Cd 1.6 to 3.2 eV too high.", "The shares of the highest filled and the lowest empty state are means over any states that are degenerate with them. Those within 0.3 eV can differ, since a flatter band nearby can outweigh that state.", "The rest of the states lies in shells that aren't named, such as most elements' outer s, or in no orbital, as between the atoms. Most metals' empty p shells aren't projected on, so their neighbours' counts and shares take in part of that weight.", "These states are calculated without spin–orbit coupling, which would split Bi 6p and Pb 6p.", "The remaining notes are on the crystal's structure and ground state.", "The gap of an oxide of Zn, Cd, In or tetravalent Sn in r²SCAN is often half the real one."], "values": {"filled_shells": {"Pb 6s": {"electrons_per_atom": 1.0, "centre_eV": -7.12, "lower_mark_eV": -8.3, "upper_mark_eV": -5.2}, "Pb 6p": {"electrons_per_atom": 0.9, "centre_eV": -3.56, "lower_mark_eV": -5.5, "upper_mark_eV": -1.9}, "Bi 6s": {"electrons_per_atom": 1.8, "centre_eV": -8.22, "lower_mark_eV": -9.7, "upper_mark_eV": -0.6}, "Bi 6p": {"electrons_per_atom": 1.4, "centre_eV": -3.32, "lower_mark_eV": -4.8, "upper_mark_eV": -1.5}, "Cd 4d": {"electrons_per_atom": 9.9, "centre_eV": -6.57, "lower_mark_eV": -6.9, "upper_mark_eV": -5.0}, "O 2p": {"electrons_per_atom": 5.0, "centre_eV": -2.31, "lower_mark_eV": -5.4, "upper_mark_eV": -0.5}}, "shares_within_0.3_eV_of_the_valence_band_top_percent": {"O 2p": 79, "Bi 6s": 14, "Bi 6p": 3, "Cd 4d": 1, "the rest": 2}, "shares_within_0.3_eV_of_the_conduction_band_bottom_percent": {"O 2p": 47, "Pb 6s": 31, "Bi 6p": 7, "Bi 6s": 2, "Pb 6p": 2, "the rest": 12}, "shares_of_the_highest_filled_state_percent": {"O 2p": 79, "Bi 6s": 15, "Bi 6p": 3, "Cd 4d": 1, "the rest": 2}, "shares_of_the_lowest_empty_state_percent": {"O 2p": 52, "Pb 6s": 29, "Bi 6s": 5, "Bi 6p": 1, "Pb 6p": 1, "the rest": 12}}, "structure": {"cell": {"a": 5.972, "c": 14.832}, "sites": [["Pb", "3a", 0, 0, 0], ["Bi", "3a", 0, 0, 0.214], ["Bi", "3a", 0, 0, 0.7139], ["Cd", "3a", 0, 0, 0.4908], ["O", "9b", 0.0293, 0.749, 0.1082], ["O", "9b", 0.0301, 0.4177, 0.276]], "relaxed_in": "r²SCAN", "starting_structure": "a calculated one from the Alexandria database"}, "ground_state": {"method": "r²SCAN", "program": "our DFT code", "energy_above_hull_meV_per_atom": 23, "magnetic_order": "none"}, "notes_on_the_results": {"notes": ["Energies are from the valence-band top, and states are counted down to −12 eV, or −17 for Pb 6s, Bi 6s and Cd 4d. A shell may have gaps between its marks, so its centre is a mean and needn't be a level. Weight in a distant band can pull a mark far out, and the centre too."]}, "run_times": {"this_property": ["Our DFT code, r²SCAN single point with density of states (10 atoms, 5×5×5 k-mesh, 12×12×12 k-mesh for the density of states): 17 s on 16 vCPUs (AMD EPYC)."]}}